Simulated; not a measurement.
{"formula": "B4C", "space_group": "R-3m", "property": "dielectric response", "method": {"name": "r²SCAN perturbation theory, at 0 K", "program": "dft", "known_error": "In our tests against measurements, in r²SCAN, electronic permittivities of main-group and closed-shell compounds were typically 4% too high (65 crystals), and static ones under 20 were 4% off (85, mostly measured at room temperature)."}, "notes": ["The indices and the reflectance, at normal incidence, hold well below the gap and above the vibrations, and the polarisability is by Clausius and Mossotti's relation. A single permittivity is a mean over directions, and the single index and the reflectance follow from the mean electronic permittivity. The principal indices are listed lowest first, and the birefringence is their spread.", "Tensors have x along a and y in the plane of a and b, and a Born tensor is that of the atom at its site's listed position, with a row for each direction of the field. An element's sites are numbered in the structure's order.", "The listed frequencies are harmonic, at Γ and transverse, with each degenerate set given once. Stability away from Γ wasn't calculated.", "The remaining notes are on the crystal's structure and ground state.", "A real form can lie above another if it is made at high pressure or temperature. DFT can also misrank two forms, as r²SCAN puts rutile above anatase, and hcp Co above bcc.", "The gap in r²SCAN is typically 20 to 30% too narrow, by our tests."], "caution": "Some of these results are doubtful; see the notes after them.", "structure": {"cell": {"a": 5.632, "c": 12.076}, "sites": [["B", "18h", 0.1079, 0.8921, 0.3861], ["B", "18h", 0.166, 0.834, 0.1404], ["C", "3a", 0, 0, 0], ["C", "6c", 0, 0, 0.1098]], "relaxed_in": "r²SCAN", "starting_structure": "a calculated one from the Alexandria database"}, "values": {"static_permittivity": 8.74, "electronic_permittivity": 7.84, "ionic_permittivity": 0.9, "refractive_index": 2.8, "principal_refractive_indices": [2.703, 2.703, 2.985], "birefringence": 0.282, "reflectance_below_the_gap": 0.224, "electronic_polarisability_Å3_per_formula_unit": 6.12, "static_permittivity_tensor": [[7.89, 0, 0], [0, 7.89, 0], [0, 0, 10.4]], "electronic_permittivity_tensor": [[7.31, 0, 0], [0, 7.31, 0], [0, 0, 8.91]], "born_charges_e": [{"site": "B1", "mean": -0.07, "tensor": [[-0.05, -0.13, -0.08], [-0.13, -0.2, 0.05], [-0.32, 0.19, 0.03]]}, {"site": "B2", "mean": 0.29, "tensor": [[0.82, -0.52, 0.06], [-0.52, 0.21, -0.04], [0.86, -0.5, -0.15]]}, {"site": "C1", "mean": 2.89, "tensor": [[1.2, 0, 0], [0, 1.2, 0], [0, 0, 6.25]]}, {"site": "C2", "mean": -2.1, "tensor": [[-1.77, 0, 0], [0, -1.77, 0], [0, 0, -2.76]]}], "infrared_active_frequencies_cm-1": [439, 509, 535, 626, 715, 724, 792, 817, 853, 902, 993, 1726], "permittivity_that_each_adds": [0.08, 0.01, 0.0, 0.01, 0.01, 0.07, 0.02, 0.1, 0.23, 0.0, 0.18, 0.19], "other_optical_frequencies_cm-1": [490, 494, 533, 583, 695, 752, 760, 796, 818, 824, 865, 981, 989, 1081, 1088, 1165], "highest_polar_longitudinal_frequency_cm-1": 1783}, "measured": ["Measured on B4C (alloy, R-3m): highest zone-centre phonon 1590 cm⁻¹ (infrared spectroscopy).", "Measured: refractive index 3.19 (at 18500 nm).", "Measured: refractive index 3.231 (trigonal, at 589 nm).", "Measured: static permittivity 10 (rhombohedral)."], "ground_state": {"method": "r²SCAN", "program": "dft", "energy_above_hull_meV_per_atom": 78, "magnetic_order": "none"}, "notes_on_the_results": {"notes": ["The k-mesh may be coarse for the vibrations. It wasn't refined further, since a small error in their forces would change the static permittivity by under 4%.", "Of the 0.90 that the ions add to the mean permittivity, 0.23 comes from the vibration at 853 cm⁻¹ (kinetic energy 96% B), 0.19 from that at 1726 cm⁻¹ (98% C) and 0.18 from that at 993 cm⁻¹ (88% B and 12% C). The polar vibrations' mean frequency, weighted by what each adds and taken over inverse squares, is 815 cm⁻¹.", "The lowest optical vibration's kinetic energy is 71% C and 29% B, and the highest one's 98% C.", "The structure's symmetry forbids piezoelectricity.", "The remaining notes are on the crystal's structure and ground state.", "The crystal lies 78 meV per atom above another structure of this formula, one from the Materials Project in space group Cm."]}, "run_times": {"this_property": ["r²SCAN DFPT Γ-point phonons, permittivity and Born charges with their ground state (15 atoms, 175 k-points, further k-points of its own for the field's response): 18 s on 16 vCPUs (AMD EPYC)."]}}